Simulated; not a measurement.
{"formula": "Na2AuSn3", "space_group": "P6_3/mmc", "property": "Bader charges", "method": {"name": "r²SCAN, with Bader's analysis of the density", "program": "our DFT code", "known_error": "In our tests on over 100 crystals, our DFT code's and VASP's mean charges of an element differed by 0.01 e in the median, and by about 0.3 e at most, in perchlorates, where our DFT code's match a calculation with all the electrons."}, "notes": ["A Bader charge is not an oxidation state: in a salt it's usually smaller, and in an alloy it also counts how the atoms share the space.", "Our own script averages the atoms' charges, and gives any maximum of the density on a bond between two like atoms of a non-metal or metalloid to those atoms.", "Electrons between the atoms, as in an electride, count as an atom's unless the density has a maximum there.", "The values leave out spin–orbit coupling."], "structure": {"cell": {"a": 9.669, "c": 7.579}, "sites": [["Na", "2b", 0, 0, 0.25], ["Na", "6h", 0.4677, 0.9354, 0.25], ["Au", "4f", "1/3", "2/3", 0.537], ["Sn", "12k", 0.1711, 0.3422, 0.5542]], "relaxed_in": "r²SCAN", "starting_structure": "a calculated one from the Materials Project"}, "values": {"mean_charges_e": {"Na": 0.83, "Au": -0.92, "Sn": -0.25}, "mean_basin_volumes_Å3": {"Na": 9.9, "Au": 32.7, "Sn": 33.6}}, "ground_state": {"method": "r²SCAN", "program": "our DFT code", "energy_above_hull_meV_per_atom": 0, "magnetic_order": "none"}, "run_times": {"this_property": ["Our DFT code, r²SCAN single point with Bader charges (24 atoms, 175 k-points): 19 s on 16 vCPUs (AMD EPYC)."]}}